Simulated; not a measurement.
{"formula": "Hf3V8Mo", "space_group": "R3m", "property": "orbital make-up of the electronic states", "method": {"name": "r²SCAN, with Löwdin's projections of the states", "program": "our DFT code", "known_error": "In our tests on 61 crystals, our DFT code and VASP agreed within 0.05 eV on a centre and 1 point on a share nine times in ten, but another choice of orbitals often changes a share by 10 to 60% of itself, and typically moves a centre by 0.1 eV, or by 0.3 for an early metal's d and 0.7 for a metal's p."}, "notes": ["Our DFT code projects the states on free atoms' orbitals, made orthogonal by Löwdin's method, and our own script averages over energy, so counts and shares are approximate.", "A shell's centre is the mean energy of the middle 80% of its filled states, over all its element's atoms, and its marks are the means around their 10% and 90% points. Its count includes its share of the bonds, so a formally empty shell has one too.", "Energies are from the Fermi level, and states are counted down to −17 eV. A shell may have gaps between its marks, so its centre is a mean and needn't be a level. Weight in a distant band can pull a mark far out, and the centre too.", "Densities of states are of both spins, and are converged to about 5%, except beside narrow peaks and in dips. Those at the Fermi level are averaged over about 0.1 eV, so beside a steep edge they take in its tail.", "The rest of the states lies in shells that aren't named, such as most elements' outer s, or in no orbital, as between the atoms. Most metals' empty p shells aren't projected on, so their neighbours' counts and shares take in part of that weight.", "These states are calculated without spin–orbit coupling, which would split Hf 5d.", "The remaining notes are on the crystal's structure and ground state.", "A non-collinear magnetic order, of which none was calculated, may be lower.", "r²SCAN can give a metal moments that are too large, or that the real one lacks, and can choose the wrong order."], "values": {"filled_shells": {"Hf 5d": {"electrons_per_atom": 3.1, "centre_eV": -1.3, "lower_mark_eV": -3.1, "upper_mark_eV": -0.2}, "V 3d": {"electrons_per_atom": 4.0, "centre_eV": -1.12, "lower_mark_eV": -2.8, "upper_mark_eV": -0.2}, "Mo 4d": {"electrons_per_atom": 5.3, "centre_eV": -1.53, "lower_mark_eV": -3.1, "upper_mark_eV": -0.5}}, "states_at_the_fermi_level_per_eV_per_atom": 1.45, "mean_states_per_eV_per_atom_in_ranges_from_the_fermi_level": {"−1.5 to 0 eV": 1.89, "−0.3 to 0 eV": 2.05, "0 to 0.3 eV": 1.12, "0 to 1.5 eV": 0.76}, "shares_at_the_fermi_level_percent": {"V 3d": 59, "Hf 5d": 22, "Mo 4d": 4, "the rest": 15}, "states_at_the_fermi_level_per_eV_per_atom_of_its_element": {"Hf 5d": 1.25, "V 3d": 1.29, "Mo 4d": 0.66}}, "structure": {"cell": {"a": 5.08, "c": 25.276}, "sites": [["Hf", "3a", 0, 0, 0], ["Hf", "3a", 0, 0, 0.1262], ["Hf", "3a", 0, 0, 0.5041], ["V", "3a", 0, 0, 0.3133], ["V", "3a", 0, 0, 0.8151], ["V", "9b", 0.1647, 0.8353, 0.9003], ["V", "9b", 0.1682, 0.8318, 0.3942], ["Mo", "3a", 0, 0, 0.6271]], "relaxed_in": "r²SCAN", "starting_structure": "a calculated one from the Alexandria database"}, "ground_state": {"method": "r²SCAN", "program": "our DFT code", "energy_above_hull_meV_per_atom": 63, "magnetic_order": "ferromagnetic"}, "notes_on_the_results": {"notes": ["Within 1.5 eV of the Fermi level the density of states, per eV and atom and averaged over about 0.1 eV, is highest (2.37) at −0.50 eV. It stays above half of that from −1.43 to +0.18 eV. Within 1.5 eV of the Fermi level it is lowest (0.36) at +0.55 eV."]}, "run_times": {"this_property": ["Our DFT code, r²SCAN single point with density of states (12 atoms, 8×8×8 k-mesh, 15×15×15 k-mesh for the density of states, spin-polarised): 5.9 min on 16 vCPUs (Intel Xeon)."]}}